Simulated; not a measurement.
{"step": "IrCl* + H* → Ir* + HCl*", "face": "IrAl(110)", "about": "Part of a network of reactions for the thermal atomic layer deposition of IrAl on itself. The slab was cut from the crystal at rev-vdW-DF2's lattice (a = 3.006 Å), and is 6.5 Å thick, with its lowest 50% of atoms held and Al and Ir outermost. In rev-vdW-DF2 it had the lowest surface energy, by only 1 to 3%, of 8 endings of 5 low-index faces that aren't polar, each in its smallest cell, at chemical potentials midway between those of the film's equilibria with its two neighbouring solids. In rev-vdW-DF2's tests of this slab with Cl, CO and an adatom, a finer k-mesh than the energies' moved an energy of adsorption by up to 0.04 eV (2.2%), a wider cell (where the site was the same) by 0.02 eV (1.0%), and more held layers by 0.08 eV (4.1%), where the percentages are of those energies' mean size.", "method": "Plane-wave PAW DFT in our DFT code. rev-vdW-DF2 made the structures and vibrations, from starts that learned potentials proposed, and r²SCAN+rVV10, optB88-vdW and RPBE are single points on those structures. optB88-vdW is close kin to rev-vdW-DF2, so their agreement shows little, and RPBE has no dispersion, so it binds large fragments too weakly. A star marks what is adsorbed. Each fragment is alone in its cell on a clean face, where a film that grows is crowded and rough. Energies are electronic, with no zero-point energy unless they say so. The slab is Al32Ir32, with its lowest 32 atoms held, in a cell of 1.02 nm² by 22.5 Å, with a dipole correction. Its k-mesh is 2×2 shifted for structures and 3×3 for energies, which are extrapolated from a Gaussian smearing of 0.2 eV. Each energy had a search for lower electronic states. rev-vdW-DF2's also tested for a magnet, and the other methods have spin only where it found one. Wavenumbers are with the slab held still, so by the reduced mass the stretch of a bond to one of its atoms is too low, by up to about half where that atom is much the lighter. Reactants and products are each at their lowest found, and apart, from runs that aren't among those timed here. Atoms count as bonded within 1.22 times the sum of their covalent radii plus 0.1 Å, and hollows of different stacking aren't told apart.", "search": "The learned potential PET-MAD began 18 scans and 40 guesses with the bonds half made, and refined the lowest, which it also tried at 24 other places. Another learned potential climbed from 32 copies of the lowest tops. DFT tried 1 of the lowest paths, and a lower one may exist. Moves between sites and conformers are taken to be faster than the step. One calculator jumped between all these structures, which is the likely cause of any warning on its trajectory's energy.", "known_errors": ["Against 15 barriers of small molecules on Ru, Rh, Ir and NiAl, derived from measurements (three are those of functionals that match molecular beams, one of them RPBE), the mean absolute error was 0.41 eV (46% of the mean size) in rev-vdW-DF2, 0.50 (55%) in r²SCAN+rVV10, 0.35 (39%) in optB88-vdW and 0.16 (18%) in RPBE. On average rev-vdW-DF2 put the 7 from the gas 0.56 eV (77%) too low, the 5 splittings on the surface 0.29 eV (31%) too low and the 3 recombinations 0.28 eV (22%) too high. In rev-vdW-DF2, 29 differences between them of over 0.2 eV (0.87 on average) were 58% off, and 86% had the right sign. So rev-vdW-DF2 missed our pass mark (0.2 eV and 25%, with differences under 50% off and 85% right in sign). RPBE met it. Trends between faces are barely tested. No measured case had a halogen, a precursor or a large ligand, or was on Mo or a silicide.", "In all 26 whole reactions that were checked against tabulated enthalpies (of metal halides, carbonyls and RuO₄), all four methods put the way from the gaseous precursor to the film too far uphill, by a mean 1.6 to 1.9 eV a molecule (47% to 57% of the mean size). Their spread doesn't show this error, and how it's shared among the steps is unknown.", "A random 162 steps were searched again on PET-MAD alone, about three times as hard and from another seed. In rev-vdW-DF2 its top was over 0.1 eV lower (about 14% of a typical barrier) in 24, and that much higher in 11. Only 10 of the lower ones were converged saddles that lead to the products, and those were at most 0.5 eV lower.", "As a test of the program alone, VASP made r²SCAN+rVV10 single points on the same structures for 1099 steps of smaller fragments without spin. Its barriers differed from our DFT code's by a mean 0.004 eV (0.6% of their mean size), and by at most 0.03."], "outcome": "The top is a saddle that was converged on DFT's forces, with a negative curvature along its mode. DFT relaxations from its two sides gave the structures before and after it. Those could stop at 0.05 eV/Å, so either may be a shelf and no true minimum.", "top_above_the_reactants_eV": {"rev-vdW-DF2": 2.03, "r²SCAN+rVV10": 2.24, "optB88-vdW": 1.97, "RPBE": 1.87, "range": "0.37 eV, 18% of their mean size (0.27 eV without RPBE)"}, "reaction_energy_eV": {"rev-vdW-DF2": 1.92, "r²SCAN+rVV10": 2.16, "optB88-vdW": 1.87, "RPBE": 1.82, "range": "0.34 eV, 18% of their mean size (0.29 eV without RPBE)", "signs": "agree"}, "rates": {"about": "By transition-state theory, at kT/h over the highest in free energy of the top and the two sides, with no tunnelling, diffusion or count of equivalent paths. Where two fragments meet, a constant is per site, and is to be multiplied by both coverages. The adsorbate's atoms vibrate harmonically on a rigid slab, with imaginary modes and those under 50 cm⁻¹ raised to that, which understates the entropy of what is loosely bound.", "°C": [200, 300, 400], "forward": {"rev-vdW-DF2_zero_point_change_to_the_top_eV": 0.0, "rev-vdW-DF2_prefactor_over_the_top_at_300_°C_per_s": "2.1e+13", "log10_rate_constant_per_s": {"rev-vdW-DF2": [-8.3, -4.5, -1.8], "r²SCAN+rVV10": [-10.5, -6.3, -3.3], "optB88-vdW": [-7.7, -4.0, -1.3], "RPBE": [-6.6, -3.1, -0.6], "range": [3.9, 3.2, 2.7], "range_without_RPBE": [2.8, 2.3, 2.0]}}, "backward": {"rev-vdW-DF2_zero_point_change_to_the_top_eV": 0.01, "rev-vdW-DF2_prefactor_over_the_top_at_300_°C_per_s": "5.3e+12", "log10_rate_constant_per_s": {"rev-vdW-DF2": [11.5, 11.7, 11.9], "r²SCAN+rVV10": [11.8, 12.0, 12.1], "optB88-vdW": [11.5, 11.7, 11.9], "RPBE": [12.1, 12.2, 12.3], "range": [0.6, 0.5, 0.4], "range_without_RPBE": [0.3, 0.3, 0.2]}}}, "in_rev-vdW-DF2": {"apart": {"IrCl*": "Ir to 2 Al and 2 Ir", "H*": "H to 1 Ir", "Ir*": "Ir to 2 Al and 2 Ir", "HCl*": "no bond to the slab"}, "along_the_path": {"before": {"eV_against_the_top_on_the_structures_mesh": -1.91, "parting_Ir1–Cl2_Å": 2.21, "forming_Cl2–H3_Å": 4.03, "bonded": "Ir to 2 Al and 2 Ir; H to 1 Ir"}, "top": {"eV_against_the_top_on_the_structures_mesh": 0.0, "parting_Ir1–Cl2_Å": 4.14, "forming_Cl2–H3_Å": 1.3, "bonded": "Ir to 2 Al and 2 Ir"}, "after": {"eV_against_the_top_on_the_structures_mesh": -0.12, "parting_Ir1–Cl2_Å": 6.4, "forming_Cl2–H3_Å": 1.34, "bonded": "Ir to 2 Al and 2 Ir"}}, "at_the_top": {"bonds_to_the_slab_Å": {"Ir1–Al(s)": [2.34, 2.34], "Ir1–Ir(s)": [2.66, 2.68]}, "own_bonds_Å": {"Cl2–H3": 1.3}, "bader_charge_e": -1.13, "bader_charges_e": {"Ir1": -1.08, "Cl2": -0.3, "H3": 0.25}, "work_function_eV": {"clean": 5.22, "with_it": 5.29}, "d_band_centre_of_the_bonded_atoms_when_clean_eV": -1.69, "largest_move_of_a_slab_atom_Å": 0.27, "wavenumbers_cm-1": "61i 9 40 71 120 124 147 203 2685", "structure_Å": "Ir1 0.00 0.00 1.47; Cl2 -2.95 1.92 3.64; H3 -3.53 2.48 2.61; Al(s) -1.00 -1.46 -0.06; Al(s) 1.04 1.43 -0.05; Ir(s) -1.70 1.20 -0.19; Ir(s) 1.73 -1.22 -0.17"}}, "run_times": ["a search for a fragment's poses with the learned potential PET-MAD (66 atoms): 179 s on 16 vCPUs (Intel Xeon).", "a search for a step's saddles with the learned potential PET-MAD (67 atoms): 1,336 s on 16 vCPUs (AMD EPYC).", "rev-vdW-DF2 search for a saddle and its ends in our DFT code, with the learned potential PET-MAD choosing the steps, 2 runs (67 atoms): 349 to 2,105 s each on 16 vCPUs (AMD EPYC, Intel Xeon).", "rev-vdW-DF2 relaxation of a slab in our DFT code (64 atoms): 18 s on 16 vCPUs (AMD EPYC).", "rev-vdW-DF2 single point on a slab in our DFT code, with a search for lower electronic states, 3 runs (64 to 67 atoms): 18 to 173 s each on 16 vCPUs (AMD EPYC).", "r²SCAN+rVV10 single point on a slab in our DFT code, with a search for lower electronic states, 2 runs (64 to 67 atoms): 67 to 539 s each on 16 vCPUs (AMD EPYC, Intel Xeon).", "optB88-vdW single point on a slab in our DFT code, with a search for lower electronic states, 2 runs (64 to 67 atoms): 24 to 59 s each on 16 vCPUs (AMD EPYC).", "RPBE single point on a slab in our DFT code, with a search for lower electronic states, 2 runs (64 to 67 atoms): 18 to 72 s each on 16 vCPUs (AMD EPYC, Intel Xeon).", "searches for saddles and their ends with a learned potential, and not DFT (67 atoms): 24 s on one shared H100.", "rev-vdW-DF2 force constants of an adsorbate by finite differences in our DFT code (67 atoms): 139 s on 16 vCPUs (AMD EPYC)."]}